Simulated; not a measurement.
{"series": "Pt adatoms on Ta(110), under strain", "what_changes": "the biaxial strain", "about": "These values are gathered from the members' own records, and the series may have further members that aren't given here. A pair of members is compared in the methods that have both. The methods disagree on it if two put it in opposite orders, each by more than any stated margin, and it's otherwise too close to tell if one is within that margin. Signs are counted likewise. A percentage is null where the mean size is within the margin. Agreement between methods doesn't show that they're right.", "quantities": [{"quantity": "barrier for hopping, in the easiest direction, in eV", "methods_and_checks": [{"for": ["3% of biaxial compression", "1.5% of biaxial compression", "1.5% of biaxial tension", "3% of biaxial tension"], "about": "Plane-wave PAW in the DFT code. Sites and paths were searched on a learned potential that was corrected to each member's first method, and were converged in every semilocal one, while any hybrid's values are single points. A barrier for hopping is the highest saddle on the lowest route that was found from the adatom's lowest site to a copy of it, less that site's energy. On flat faces, mostly of metals, r²SCAN+rVV10's barriers have a median error of 26% against 87 measurements, which misses our mark of 20%. No strained, capped, alloyed or partly covered metal was among them."}, {"for": ["no strain"], "about": "Plane-wave PAW in the DFT code. Sites and paths were searched on a learned potential that was corrected to each member's first method, and were converged in every semilocal one, while any hybrid's values are single points. A barrier for hopping is the highest saddle on the lowest route that was found from the adatom's lowest site to a copy of it, less that site's energy. On flat faces, mostly of metals, r²SCAN+rVV10's barriers have a median error of 26% against 87 measurements, which misses our mark of 20%."}], "members": [{"member": "3% of biaxial compression", "r²SCAN+rVV10": 0.654, "PBEsol": 0.651, "RPBE": 0.605}, {"member": "1.5% of biaxial compression", "r²SCAN+rVV10": 0.643, "PBEsol": 0.649, "RPBE": 0.598}, {"member": "no strain", "r²SCAN+rVV10": 0.666, "PBEsol": 0.671, "RPBE": 0.61}, {"member": "1.5% of biaxial tension", "r²SCAN+rVV10": 0.685, "PBEsol": 0.695, "RPBE": 0.622}, {"member": "3% of biaxial tension", "note": "Its own record lists a doubt.", "r²SCAN+rVV10": 0.7, "PBEsol": 0.712, "RPBE": 0.63}], "agreement": {"margin": 0.02, "all methods": {"on_each_member's_sign": {"agree": 5, "disagree": 0}, "on_each_pair's_order": {"agree": 3, "disagree": 0, "too_close_to_tell": 7}}, "PBEsol against r²SCAN+rVV10": {"on_each_member's_sign": {"agree": 5, "disagree": 0}, "on_each_pair's_order": {"agree": 6, "disagree": 0, "too_close_to_tell": 4}, "mean_difference": 0.006, "mean_absolute_difference_as_percent_of_the_mean_size": 1.1, "mean_absolute_difference_in_changes_between_members_as_percent_of_their_mean_size": 24.1}, "RPBE against r²SCAN+rVV10": {"on_each_member's_sign": {"agree": 5, "disagree": 0}, "on_each_pair's_order": {"agree": 3, "disagree": 0, "too_close_to_tell": 7}, "mean_difference": -0.0566, "mean_absolute_difference_as_percent_of_the_mean_size": 8.5, "mean_absolute_difference_in_changes_between_members_as_percent_of_their_mean_size": 44.1}}}, {"quantity": "adsorption energy, in eV", "methods_and_checks": ["Plane-wave PAW in the DFT code. Sites and paths were searched on a learned potential that was corrected to each member's first method, and were converged in every semilocal one, while any hybrid's values are single points. An adsorption energy is from the clean slab and the free atom, and is negative where the atom binds. Against 26 measured adsorption energies of metal atoms, nearly all on metals, r²SCAN+rVV10's median error is 26% (0.53 eV; always guessing the measured median gives 15%), and it binds too strongly in 21. That misses our mark of 10%."], "members": [{"member": "3% of biaxial compression", "r²SCAN+rVV10": -7.587, "PBEsol": -7.652, "RPBE": -6.539}, {"member": "1.5% of biaxial compression", "r²SCAN+rVV10": -7.596, "PBEsol": -7.664, "RPBE": -6.537}, {"member": "no strain", "r²SCAN+rVV10": -7.601, "PBEsol": -7.696, "RPBE": -6.546}, {"member": "1.5% of biaxial tension", "r²SCAN+rVV10": -7.594, "PBEsol": -7.718, "RPBE": -6.544}, {"member": "3% of biaxial tension", "note": "Its own record lists a doubt.", "r²SCAN+rVV10": -7.588, "PBEsol": -7.702, "RPBE": -6.534}], "agreement": {"margin": 0.02, "all methods": {"on_each_member's_sign": {"agree": 5, "disagree": 0}, "on_each_pair's_order": {"agree": 0, "disagree": 0, "too_close_to_tell": 10}}, "PBEsol against r²SCAN+rVV10": {"on_each_member's_sign": {"agree": 5, "disagree": 0}, "on_each_pair's_order": {"agree": 0, "disagree": 0, "too_close_to_tell": 10}, "mean_difference": -0.0932, "mean_absolute_difference_as_percent_of_the_mean_size": 1.2, "mean_absolute_difference_in_changes_between_members_as_percent_of_their_mean_size": null}, "RPBE against r²SCAN+rVV10": {"on_each_member's_sign": {"agree": 5, "disagree": 0}, "on_each_pair's_order": {"agree": 0, "disagree": 0, "too_close_to_tell": 10}, "mean_difference": 1.05, "mean_absolute_difference_as_percent_of_the_mean_size": 13.9, "mean_absolute_difference_in_changes_between_members_as_percent_of_their_mean_size": null}}}]}